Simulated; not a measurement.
{"formula": "HfIr3", "space_group": "Pm-3m", "property": "Bader charges", "method": {"name": "r²SCAN, with Bader's analysis of the density", "program": "our DFT code", "known_error": "In our tests on over 100 crystals, our DFT code's and VASP's mean charges of an element differed by 0.01 e in the median, and by about 0.3 e at most, in perchlorates, where our DFT code's match a calculation with all the electrons."}, "notes": ["A Bader charge is not an oxidation state: in a salt it's usually smaller, and in an alloy it also counts how the atoms share the space.", "Our own script averages the atoms' charges, and gives any maximum of the density on a bond between two like atoms of a non-metal or metalloid to those atoms.", "Electrons between the atoms, as in an electride, count as an atom's unless the density has a maximum there.", "The values leave out spin–orbit coupling."], "structure": {"cell": {"a": 3.942}, "sites": [["Hf", "1a", 0, 0, 0], ["Ir", "3c", 0, 0.5, 0.5]], "relaxed_in": "r²SCAN", "starting_structure": "a measured one from the Crystallography Open Database"}, "values": {"mean_charges_e": {"Hf": 1.9, "Ir": -0.63}, "mean_basin_volumes_Å3": {"Hf": 10.8, "Ir": 16.8}}, "ground_state": {"method": "r²SCAN", "program": "our DFT code", "energy_above_hull_meV_per_atom": 0, "magnetic_order": "none"}, "run_times": {"this_property": ["Our DFT code, r²SCAN single point with Bader charges (4 atoms, 3,456 k-points): 5 s on 4 vCPUs (AMD EPYC)."]}}